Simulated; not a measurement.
{"formula": "HfZr2Pd9", "space_group": "P4/mmm", "property": "Bader charges", "method": {"name": "r²SCAN, with Bader's analysis of the density", "program": "our DFT code", "known_error": "In our tests on over 100 crystals, our DFT code's and VASP's mean charges of an element differed by 0.01 e in the median, and by about 0.3 e at most, in perchlorates, where our DFT code's match a calculation with all the electrons."}, "notes": ["A Bader charge is not an oxidation state: in a salt it's usually smaller, and in an alloy it also counts how the atoms share the space.", "Our own script averages the atoms' charges, and gives any maximum of the density on a bond between two like atoms of a non-metal or metalloid to those atoms.", "Electrons between the atoms, as in an electride, count as an atom's unless the density has a maximum there.", "The values leave out spin–orbit coupling."], "values": {"mean_charges_e": {"Hf": 1.85, "Zr": 1.81, "Pd": -0.61}, "mean_basin_volumes_Å3": {"Hf": 12.4, "Zr": 12.5, "Pd": 17.1}}, "structure": {"cell": {"a": 3.992, "c": 11.985}, "sites": [["Hf", "1a", 0, 0, 0], ["Zr", "2g", 0, 0, 0.3332], ["Pd", "1c", 0.5, 0.5, 0], ["Pd", "2e", 0, 0.5, 0.5], ["Pd", "2h", 0.5, 0.5, 0.3327], ["Pd", "4i", 0, 0.5, 0.1655]], "relaxed_in": "r²SCAN", "starting_structure": "a calculated one from the Alexandria database"}, "ground_state": {"method": "r²SCAN", "program": "our DFT code", "energy_above_hull_meV_per_atom": 24, "magnetic_order": "none"}, "run_times": {"this_property": ["Our DFT code, r²SCAN single point with Bader charges (12 atoms, 486 k-points): 55 s on 4 vCPUs (Intel Xeon)."]}}